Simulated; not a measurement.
{"property": "energy of a planar fault", "host": "IrAl", "host_structure": "B2", "fault": "antiphase boundary on (1 1 0), with a shift of 1/2[1 -1 1]", "condition": "+3% of normal strain", "series": ["The antiphase boundary on (1 1 0), with a shift of 1/2[1 -1 1] in B2 IrAl, by normal strain"], "definition": "The energy is the excess over the perfect crystal, for each unit of the fault's area. As it relaxed, its two sides moved 0.7 Å sideways from the ideal structure's. The strain lies along the normal, with the plane's lattice held, and the crystal free to shear. Every functional's energy is at r²SCAN's constant normal stress, and counts the work done against that, which is most of the strain's effect, so their agreement on it says little.", "method": "r²SCAN, with plane waves and PAW, in a periodic cell of 22 atoms with no vacuum, and one fault in its 24 Å. Its structure was searched for in the unstrained neutral crystal. The learned potential PET-MAD relaxed 4 shaken starts, and 4 in cells doubled in the plane. r²SCAN relaxed the ideal structure, the potential's lowest and a shake of the best, with the atoms and the cell's third vector free. No atom was added or removed. The best was then shaken and relaxed again with the normal strain, so a quite different form that this favours would be missed. The plane waves faded out smoothly about a cutoff of 570 eV, with Gaussian smearing of 0.2 eV, and energies are taken to zero width. It was relaxed on 14×10×2 (generalised) k-points, and its energy is on 27×19×4 (generalised). The DFT code's search for lower electronic states ran on each final structure, and included magnetic ones. PBEsol, RPBE and LDA repeated it as single points on r²SCAN's structures, at 330, 330 and 330 eV. The structures were scaled by 0.999 for PBEsol, 1.013 for RPBE and 0.992 for LDA, which brings the pure host to that functional's own volume. There is no spin–orbit coupling, and no vibration or temperature. Neighbours are listed out to 3.16 Å, or to 1.22 times the nearest one's distance if that is more.", "known_errors": "This method missed its check against measurements. On 15 faults in eight ordered metals the median error was 41% (57 mJ/m²), 13 were too high, seven of them twofold or more, and only 52 of 75 pairs were in the right order. Cells half as long again moved 14 faults' energies by 1.2 mJ/m² (0.5%) on average, and at most by 9 (2.5%). A search with about three times the starts changed none of 19 boundaries drawn at random. A metal's expansion is an estimate, corrected by the finer mesh's stress and a guessed stiffness, and can differ by 0.05 Å from its relaxed structure's. The effect of strain or of carriers hasn't been checked against measurements.", "fault_energy_mJ_per_m2": {"r2SCAN": 345, "PBEsol": 304, "RPBE": 211, "LDA": 295}, "agreement": "The methods agree on the sign. They span 134, or 46% of their mean size.", "at_the_fault_r2SCAN": {"energy_for_each_cell_of_the_plane_meV": 272.7, "area_of_that_cell_ang2": 12.67, "on_the_coarser_mesh_mJ_per_m2": 335, "expansion_along_the_normal_ang": 0.2, "nearest_inequivalent_atoms": [{"element": "Ir", "height_ang": -3.49, "neighbours_ang": "2 Al at 2.585, 2 Al at 2.592, 2 Al at 2.597, 2 Al at 2.746, 1 Ir at 2.965, 2 Ir at 2.994, 1 Ir at 3.008, 1 Ir at 3.036, 1 Ir at 3.119", "bader_charge_e": -2.23}, {"element": "Al", "height_ang": -3.39, "neighbours_ang": "2 Ir at 2.571, 2 Ir at 2.592, 2 Ir at 2.597, 2 Ir at 2.705, 3 Al at 2.995, 1 Al at 3.045, 1 Al at 3.068, 1 Al at 3.115", "bader_charge_e": 2.3}, {"element": "Ir", "height_ang": -1.31, "neighbours_ang": "4 Al at 2.571, 3 Al at 2.620, 1 Ir at 2.965, 2 Ir at 2.994, 2 Ir at 3.093, 1 Ir at 3.119", "bader_charge_e": -2.39}, {"element": "Al", "height_ang": -1.19, "neighbours_ang": "2 Ir at 2.571, 3 Ir at 2.620, 2 Ir at 2.746, 2 Al at 2.886, 3 Al at 2.995, 1 Al at 3.115", "bader_charge_e": 2.18}, {"element": "Al", "height_ang": 1.07, "neighbours_ang": "2 Ir at 2.571, 3 Ir at 2.620, 2 Ir at 2.746, 2 Al at 2.886, 3 Al at 2.995, 1 Al at 3.115", "bader_charge_e": 2.18}, {"element": "Ir", "height_ang": 1.19, "neighbours_ang": "4 Al at 2.571, 3 Al at 2.620, 1 Ir at 2.965, 2 Ir at 2.994, 2 Ir at 3.093, 1 Ir at 3.119", "bader_charge_e": -2.39}, {"element": "Al", "height_ang": 3.28, "neighbours_ang": "2 Ir at 2.571, 2 Ir at 2.592, 2 Ir at 2.597, 2 Ir at 2.705, 3 Al at 2.995, 1 Al at 3.045, 1 Al at 3.068, 1 Al at 3.115", "bader_charge_e": 2.3}, {"element": "Ir", "height_ang": 3.37, "neighbours_ang": "2 Al at 2.585, 2 Al at 2.592, 2 Al at 2.597, 2 Al at 2.746, 1 Ir at 2.965, 2 Ir at 2.994, 1 Ir at 3.008, 1 Ir at 3.036, 1 Ir at 3.119", "bader_charge_e": -2.23}, {"element": "Al", "height_ang": 5.48, "neighbours_ang": "2 Ir at 2.585, 4 Ir at 2.593, 2 Ir at 2.673, 2 Al at 2.994, 1 Al at 3.035, 1 Al at 3.045, 1 Al at 3.050, 1 Al at 3.068", "bader_charge_e": 2.31}]}, "perfect_crystal_r2SCAN": {"space_group": "Pm-3m (221)", "unstrained_cell_to_which_the_indices_refer": {"a_ang": 2.994, "b_ang": 2.994, "c_ang": 2.994, "alpha": 90.0, "beta": 90.0, "gamma": 90.0}, "bulk_modulus_at_fixed_shape_and_sites_GPa": 250, "stress_xx_yy_zz_GPa_tension_positive": [4.8, 3.9, 11.4], "atoms": [{"element": "Ir", "neighbours_ang": "4 Al at 2.593, 4 Al at 2.645, 2 Ir at 2.994, 4 Ir at 3.039", "bader_charge_e": -2.31}, {"element": "Al", "neighbours_ang": "4 Ir at 2.593, 4 Ir at 2.645, 2 Al at 2.994, 4 Al at 3.039", "bader_charge_e": 2.31}]}, "structure_r2SCAN": {"space_group": "C2/m (12)", "cell_ang": [[2.994, 0.0, 0.0], [0.0, 4.234, 0.0], [-1.497, 0.735, 24.185]], "atoms_ang": ["Ir 0.005 1.721 0.948", "Al 1.502 -0.397 0.959", "Ir 0.005 -0.403 3.115", "Al 1.502 1.713 3.144", "Ir 0.005 1.703 5.281", "Al 1.502 -0.415 5.330", "Ir 0.005 -0.434 7.437", "Al 1.502 1.686 7.534", "Ir 0.005 1.572 9.621", "Al 1.502 -0.515 9.738", "Ir 1.502 2.615 12.118", "Al 0.005 0.468 12.001", "Ir 1.502 0.387 14.301", "Al 0.005 2.501 14.205", "Ir 1.502 2.484 16.458", "Al 0.005 0.368 16.409", "Ir 1.502 0.356 18.624", "Al 0.005 2.474 18.595", "Ir 1.502 2.466 20.791", "Al 0.005 0.350 20.780", "Ir 1.502 0.344 22.962", "Al 0.005 2.461 22.962"]}, "run_times": ["r²SCAN relaxation of the perfect crystal, in the DFT code (2 atoms): 17 s on 8 vCPUs (AMD EPYC).", "a search of a boundary's structures on the learned potential PET-MAD (22 atoms): 32 s on 16 vCPUs (AMD EPYC).", "r²SCAN relaxation of a fault, with single points of it and of the perfect crystal, in the DFT code (22 atoms): 722 s on 16 vCPUs (AMD EPYC).", "r²SCAN relaxation of a fault under its strain or carriers, with single points of it and of the perfect crystal, in the DFT code (22 atoms): 1,216 s on 16 vCPUs (Intel Xeon).", "PBEsol search for the perfect crystal's volume, in the DFT code (2 atoms): 5 s on 8 vCPUs (AMD EPYC).", "PBEsol single points on r²SCAN's structures, in the DFT code (22 atoms): 342 s on 16 vCPUs (Intel Xeon).", "RPBE search for the perfect crystal's volume, in the DFT code (2 atoms): 6 s on 8 vCPUs (AMD EPYC).", "RPBE single points on r²SCAN's structures, in the DFT code (22 atoms): 349 s on 16 vCPUs (Intel Xeon).", "LDA search for the perfect crystal's volume, in the DFT code (2 atoms): 5 s on 8 vCPUs (AMD EPYC).", "LDA single points on r²SCAN's structures, in the DFT code (22 atoms): 265 s on 16 vCPUs (Intel Xeon)."]}